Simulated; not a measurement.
{"formula": "RuPSe", "space_group": "P2_1/c", "property": "band gap under pressure", "method": {"name": "r²SCAN, from cells of slightly less and more volume with the shape and atoms relaxed, at 0 K", "program": "dft", "known_error": "In our tests of r²SCAN on nine mostly stiff crystals without moments, the gap's dE/d ln V was on average 1.0 eV from the measured one and its dE/dP 7 meV per GPa, though a soft crystal's error per GPa can be many times that."}, "caution": "Some of these results are doubtful; see the notes after them.", "values": {"gap_slope_with_pressure_meV_per_GPa": 5.9, "gap_slope_with_log_volume_eV": -0.97, "least_direct_gap_slope_with_log_volume_eV": -1.48, "hydrostatic_bulk_modulus_GPa": 163}, "structure": {"cell": {"a": 5.937, "b": 5.948, "c": 6.016, "beta": 112.01}, "sites": [["Ru", "4e", 0.2355, 0.0098, 0.2102], ["P", "4e", 0.3553, 0.1282, 0.6203], ["Se", "4e", 0.1657, 0.6234, 0.308]], "relaxed_in": "r²SCAN", "starting_structure": "a calculated one from the Materials Project"}, "ground_state": {"method": "r²SCAN", "program": "dft", "energy_above_hull_meV_per_atom": 157, "band_gap_eV": 0.33, "magnetic_order": "none"}, "notes_on_the_results": {"notes": ["With 1% less and more volume (steps of 0.01 in ln V), and the shape and atoms relaxed, the pressure changes by +1.67 and −1.59 GPa, which is a bulk modulus of 163 GPa. Each 1% of volume changes a by 0.35%, b by 0.29% and c by 0.32%, and the angles too.", "The r²SCAN gap changes by +9 meV when squeezed and by −10 meV when stretched, so dE/d ln V is −0.97 eV and dE/dP is 5.9 meV per GPa.", "The least direct gap changes by +14 meV when squeezed and by −15 meV when stretched, so its dE/d ln V is −1.48 eV and its dE/dP is 9.1 meV per GPa.", "A slope of under 1 eV in the volume is within the method's error, so even its sign is unsure.", "The remaining notes are on the crystal's structure and ground state.", "The crystal lies 157 meV per atom above another structure of this formula, one from our own calculations in space group P2_1/c too but with its atoms arranged differently.", "In r²SCAN, a gap as narrow as this crystal's is often half the real one, or less."]}, "run_times": {"this_property": ["r²SCAN relaxation in a fixed cell, 7 runs (12 atoms, 192 k-points): from 11 s (2 steps) to 29 s (5 steps) on 16 vCPUs, summing to 2.4 min.", "r²SCAN single point with band energies, 3 runs (12 atoms, bands at 55 k-points): from 7 s (120 k-points) to 17 s (128 k-points) on 16 vCPUs, summing to 33 s.", "Together these used 48 vCPU-minutes."]}}